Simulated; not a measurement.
{"formula": "RbHg2", "space_group": "Imma", "property": "surface energy and work function", "of": {"face": "(1 0 1)", "termination": "2 Hg, with Rb at 1.31 Å beneath it as cut"}, "method": {"name": "r²SCAN on a slab", "program": "dft", "known_error": "In our r²SCAN tests, work functions were 0.2 eV too low on average and up to 0.7 (37 faces of 16 crystals), and five elements' mean surface energies within 21% of measurement; compounds' are untested."}, "notes": ["The surface stress is rough: in our test on one face of a metal, it went from 0.8 to 1.9 N/m with the mesh and the thickness.", "The cut breaks 17.8 Rb–Hg (3.70 to 3.88 Å), 8.9 Hg–Hg (3.12 to 3.22 Å) and 2.2 Rb–Rb (4.53 Å) bonds per nm², for the two new faces together.", "The slab is bare and stoichiometric. A learned potential (PET-OMat) chose its cut and starting positions, from which r²SCAN relaxed it. A reconstruction may have been missed, and no other thickness was tried.", "The values leave out spin–orbit coupling."], "caution": "Some of these results are doubtful; see the notes after them.", "structure": {"cell": {"a": 5.357, "b": 8.371, "c": 9.297}, "sites": [["Rb", "4e", 0, 0.25, 0.0537], ["Hg", "8h", 0, 0.0629, 0.6637]], "relaxed_in": "r²SCAN", "starting_structure": "a calculated one from the Materials Project", "slab": {"atoms": 18, "thickness_A": 13.9, "surface_cell": {"a": 6.8, "b": 6.8, "gamma": 104.1}}}, "values": {"surface_energy_J_per_m2": 0.32, "work_function_eV": 3.12, "tensile_surface_stress_averaged_over_directions_N_per_m": -0.1, "outer_atoms_move_out_from_slab_middle_A": {"Hg": -0.08}}, "ground_state": {"method": "r²SCAN", "program": "dft", "energy_above_hull_meV_per_atom": 0, "magnetic_order": "none"}, "notes_on_the_results": {"notes": ["The atoms of so soft a crystal can stay where the learned potential left them, with forces under the limit, so the outer atoms' moves are unsure.", "Another cut of this face gives 0.27 J/m².", "The remaining notes are on the crystal's structure and ground state.", "Learned potentials relaxed some other structures of this formula and put them higher, and DFT didn't calculate them, so one may still be lower."]}, "run_times": {"this_property": ["The learned potential PET-OMat, first guess at the structure, which DFT may not use (6 atoms): 10 s on 4 vCPUs (AMD EPYC).", "The learned potential PET-OMat, screening and relaxations of candidate slabs, 3 runs (at most 112 atoms): from 28 s (1 face) to 2.4 min (12 faces) on 16 vCPUs, summing to 3.5 min.", "r²SCAN relaxation in a fixed cell, 6 runs (18 atoms, cell with vacuum): from 21 s (35 k-points, 4 steps) to 40 s (49 k-points, 7 steps) on 16 vCPUs (AMD EPYC), summing to 2.8 min.", "r²SCAN single point, 8 runs: from 12 s (6 atoms, 11×11×11 k-mesh) to 31 s (18 atoms, 121 k-points, cell with vacuum) on 16 vCPUs (AMD EPYC), summing to 3.1 min.", "r²SCAN single point (6 atoms, 896 k-points): 65 s on 4 vCPUs (Intel Xeon).", "Together these used 2.6 vCPU-hours.", "These runs were for 6 cuts of its faces together."]}}